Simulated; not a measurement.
{"material": "Si₀.₆₅₆₂₅Ge₀.₃₄₃₇₅/Si₀.₇₈₁₂₅Ge₀.₁₅₆₂₅Sn₀.₀₆₂₅ on Si₀.₅Ge₀.₅(001)", "family": "junctions of silicon, germanium and tin", "design": {"substrate": "Si0.5Ge0.5", "face": "001", "first": "Si0.65625Ge0.34375", "second": "Si0.78125Ge0.15625Sn0.0625"}, "junction": "Si₀.₆₅₆₂₅Ge₀.₃₄₃₇₅/Si₀.₇₈₁₂₅Ge₀.₁₅₆₂₅Sn₀.₀₆₂₅ on Si₀.₅Ge₀.₅(001)", "substrate": "Si0.5Ge0.5", "face": "001", "method": "VASP. Each layer is strained to the substrate's lattice and relaxed in r²SCAN+rVV10. Its band edges are HSE06's, plus the shift that spin–orbit coupling gives the valence edge in r²SCAN. A superlattice of the two, relaxed in r²SCAN, lines them up. An alloy's conduction edge is the centre of its lowest unfolded valley. Its valence edge comes from the centre of its cell's three top levels, split again by the standard three-band formula, with its parents' calculated splitting under this strain and the cell's own strength of spin–orbit coupling.", "check_against_measurements": {"summary": "Against 19 measured junctions on (001), the barrier for holes missed by 0.10 eV on average, which passed narrowly. Most were measured by only one laboratory each, 17 have pure silicon as one side, and only three differ in tin, by up to 10%. The four barriers for electrons all join silicon to alloys with at most 35% germanium, so those in germanium-rich or tin alloys are unchecked, as are junctions of germanium with its tin alloys, the (110) face and the gaps.", "properties": {"barrier for holes": {"bar": "met", "least_change_taken_as_resolved": "0.2 eV"}, "barrier for electrons": {"bar": "missed, with only four measured junctions against the six needed, though those were 0.05 eV off on average", "least_change_taken_as_resolved": "0.2 eV"}}}, "limits": "The atoms are at rest and the interfaces abrupt. Each layer is taken as coherent and uniform, whether or not it could be grown so. This method's gaps are mostly too small, by up to about 0.3 eV in cubic III–V compounds, 0.5 in cubic II–VI ones and 0.9 in ZnO, so it can close a narrow gap that is really open. Against the centre of the top levels in cells of 256 atoms, in r²SCAN without spin–orbit coupling, an alloy's valence edge was mostly within 0.04 eV, but up to 0.12 too low in alloys of very unlike anions, whose highest, partly localised level lay up to 0.18 above it. The small cell also mixes the valleys, so the conduction edge can lie 0.3 eV above the cell's lowest level, and is then uncertain by about 0.1.", "definition": "A barrier is the step in energy that a carrier meets in passing from the first layer into the second, as the mean of the superlattice's two interfaces. For electrons it is the second layer's conduction edge less the first's, and for holes the first layer's valence edge less the second's.", "barriers_eV": {"HSE06": {"electrons": -0.022, "holes": 0.045}, "HSE06 with spin–orbit coupling": {"electrons": -0.022, "holes": 0.021}}, "alignment_as_calculated": "of type II, with electrons in the second layer and holes in the first, whose edges lie 0.89 eV apart, though its smaller barrier is near enough to zero for the method's error to change the type", "first_layer": {"material": "Si0.65625Ge0.34375", "cell": "one special quasirandom structure of 32 atoms", "unstrained_a_by_Vegards_law_A": 5.507, "mean_strain_in_plane_percent": 0.62, "strain_along_growth_axis_percent": -0.67, "mean_tensile_stress_in_plane_GPa": 1.3, "mean_bond_lengths_A": {"Ge–Ge": 2.441, "Si–Ge": 2.399, "Si–Si": 2.365}, "band_gap_eV": {"HSE06": 0.943, "HSE06 with spin–orbit coupling": 0.916}, "HSE06_valleys_above_conduction_edge_eV": {"Δ": [0.14, 0.14, 0.0], "X": [0.24, 0.24, 0.13], "L": [0.68, 0.66, 0.66, 0.68], "Γ": [1.91]}, "splitting_of_top_two_valence_bands_from_its_parents_under_this_strain_eV": 0.061, "small_cells_own_highest_level_above_the_valence_edge_eV": 0.003, "structure_before_relaxing": {"cell_A": [[7.836, 0.0, 0.0], [0.0, 7.836, 0.0], [0.0, 0.0, 10.95]], "symbols": ["Si", "Si", "Si", "Ge", "Si", "Si", "Si", "Si", "Ge", "Ge", "Ge", "Si", "Ge", "Si", "Si", "Si", "Si", "Ge", "Ge", "Si", "Si", "Si", "Si", "Ge", "Ge", "Si", "Ge", "Si", "Si", "Si", "Ge", "Si"], "positions_A": [[0.0, 0.0, 0.684], [1.959, 0.0, 2.053], [1.959, 1.959, 3.422], [0.0, 1.959, 4.791], [0.0, 0.0, 6.16], [1.959, 0.0, 7.528], [1.959, 1.959, 8.897], [0.0, 1.959, 10.266], [0.0, 3.918, 0.684], [1.959, 3.918, 2.053], [1.959, 5.877, 3.422], [0.0, 5.877, 4.791], [0.0, 3.918, 6.16], [1.959, 3.918, 7.528], [1.959, 5.877, 8.897], [0.0, 5.877, 10.266], [3.918, 0.0, 0.684], [5.877, 0.0, 2.053], [5.877, 1.959, 3.422], [3.918, 1.959, 4.791], [3.918, 0.0, 6.16], [5.877, 0.0, 7.528], [5.877, 1.959, 8.897], [3.918, 1.959, 10.266], [3.918, 3.918, 0.684], [5.877, 3.918, 2.053], [5.877, 5.877, 3.422], [3.918, 5.877, 4.791], [3.918, 3.918, 6.16], [5.877, 3.918, 7.528], [5.877, 5.877, 8.897], [3.918, 5.877, 10.266]]}, "structure_after_relaxing": {"cell_A": [[7.836, 0.0, 0.0], [0.0, 7.836, 0.0], [0.0, 0.0, 10.941]], "symbols": ["Si", "Si", "Si", "Ge", "Si", "Si", "Si", "Si", "Ge", "Ge", "Ge", "Si", "Ge", "Si", "Si", "Si", "Si", "Ge", "Ge", "Si", "Si", "Si", "Si", "Ge", "Ge", "Si", "Ge", "Si", "Si", "Si", "Ge", "Si"], "positions_A": [[0.033, 0.007, 0.651], [1.964, 0.021, 2.031], [1.988, 1.923, 3.423], [0.03, 1.929, 4.795], [0.003, -0.021, 6.184], [1.959, -0.007, 7.522], [1.938, 1.952, 8.858], [0.001, 1.934, 10.214], [-0.019, 3.911, 0.653], [1.959, 3.897, 2.081], [1.96, 5.916, 3.453], [0.0, 5.906, 4.822], [0.011, 3.941, 6.186], [1.983, 3.925, 7.554], [1.965, 5.885, 8.886], [0.028, 5.902, 10.242], [3.886, -0.02, 0.668], [5.874, -0.009, 2.001], [5.847, 1.973, 3.422], [3.889, 1.954, 4.816], [3.914, 0.006, 6.169], [5.877, 0.021, 7.495], [5.898, 1.944, 8.857], [3.918, 1.929, 10.219], [3.936, 3.941, 0.669], [5.877, 3.926, 2.052], [5.877, 5.863, 3.452], [3.918, 5.881, 4.844], [3.906, 3.911, 6.171], [5.853, 3.897, 7.527], [5.87, 5.893, 8.885], [3.889, 5.907, 10.247]]}}, "second_layer": {"material": "Si0.78125Ge0.15625Sn0.0625", "cell": "one special quasirandom structure of 32 atoms", "unstrained_a_by_Vegards_law_A": 5.535, "mean_strain_in_plane_percent": 0.11, "strain_along_growth_axis_percent": -0.3, "mean_tensile_stress_in_plane_GPa": 0.4, "mean_bond_lengths_A": {"Ge–Ge": 2.438, "Ge–Sn": 2.564, "Si–Ge": 2.403, "Si–Si": 2.365, "Si–Sn": 2.538}, "band_gap_eV": {"HSE06": 0.966, "HSE06 with spin–orbit coupling": 0.915}, "HSE06_valleys_above_conduction_edge_eV": {"Δ": [0.08, 0.07, 0.0], "X": [0.16, 0.16, 0.07], "L": [0.75, 0.78, 0.78, 0.78], "Γ": [1.9]}, "splitting_of_top_two_valence_bands_from_its_parents_under_this_strain_eV": 0.009, "small_cells_own_highest_level_above_the_valence_edge_eV": 0.021, "structure_before_relaxing": {"cell_A": [[7.836, 0.0, 0.0], [0.0, 7.836, 0.0], [0.0, 0.0, 11.059]], "symbols": ["Ge", "Si", "Si", "Sn", "Si", "Si", "Si", "Ge", "Si", "Ge", "Si", "Si", "Si", "Ge", "Si", "Si", "Si", "Si", "Si", "Si", "Si", "Si", "Sn", "Ge", "Si", "Si", "Si", "Si", "Si", "Si", "Si", "Si"], "positions_A": [[0.0, 0.0, 0.691], [1.959, 0.0, 2.074], [1.959, 1.959, 3.456], [0.0, 1.959, 4.838], [0.0, 0.0, 6.221], [1.959, 0.0, 7.603], [1.959, 1.959, 8.985], [0.0, 1.959, 10.368], [0.0, 3.918, 0.691], [1.959, 3.918, 2.074], [1.959, 5.877, 3.456], [0.0, 5.877, 4.838], [0.0, 3.918, 6.221], [1.959, 3.918, 7.603], [1.959, 5.877, 8.985], [0.0, 5.877, 10.368], [3.918, 0.0, 0.691], [5.877, 0.0, 2.074], [5.877, 1.959, 3.456], [3.918, 1.959, 4.838], [3.918, 0.0, 6.221], [5.877, 0.0, 7.603], [5.877, 1.959, 8.985], [3.918, 1.959, 10.368], [3.918, 3.918, 0.691], [5.877, 3.918, 2.074], [5.877, 5.877, 3.456], [3.918, 5.877, 4.838], [3.918, 3.918, 6.221], [5.877, 3.918, 7.603], [5.877, 5.877, 8.985], [3.918, 5.877, 10.368]]}, "structure_after_relaxing": {"cell_A": [[7.836, 0.0, 0.0], [0.0, 7.836, 0.0], [0.0, 0.0, 11.037]], "symbols": ["Ge", "Si", "Si", "Sn", "Si", "Si", "Si", "Ge", "Si", "Ge", "Si", "Si", "Si", "Ge", "Si", "Si", "Si", "Si", "Si", "Si", "Si", "Si", "Sn", "Ge", "Si", "Si", "Si", "Si", "Si", "Si", "Si", "Si"], "positions_A": [[0.014, -0.044, 0.745], [2.005, -0.041, 2.1], [2.075, 1.94, 3.381], [-0.012, 1.95, 4.83], [0.017, -0.14, 6.28], [1.978, -0.03, 7.612], [1.965, 1.937, 8.956], [0.103, 1.979, 10.424], [-0.005, 3.961, 0.715], [1.979, 3.966, 2.079], [1.965, 5.901, 3.485], [0.014, 5.887, 4.806], [-0.004, 4.056, 6.249], [1.983, 3.944, 7.604], [1.979, 5.896, 9.011], [-0.005, 5.86, 10.329], [3.906, -0.066, 0.715], [5.833, -0.025, 2.074], [5.758, 1.961, 3.349], [3.926, 1.956, 4.824], [3.905, -0.026, 6.179], [5.858, -0.145, 7.509], [5.875, 1.961, 8.909], [3.818, 1.948, 10.445], [3.924, 3.976, 0.688], [5.857, 3.945, 2.05], [5.87, 5.879, 3.459], [3.904, 5.882, 4.806], [3.923, 3.945, 6.15], [5.854, 4.066, 7.499], [5.852, 5.877, 8.982], [3.92, 5.88, 10.346]]}}, "superlattice_before_relaxing": {"cell_A": [[7.836, 0.0, 0.0], [0.0, 7.836, 0.0], [0.0, 0.0, 32.966]], "symbols": ["Si", "Si", "Si", "Ge", "Si", "Si", "Si", "Si", "Ge", "Ge", "Ge", "Si", "Ge", "Si", "Si", "Si", "Si", "Ge", "Ge", "Si", "Si", "Si", "Si", "Ge", "Ge", "Si", "Ge", "Si", "Si", "Si", "Ge", "Si", "Si", "Si", "Si", "Ge", "Ge", "Ge", "Ge", "Si", "Si", "Ge", "Ge", "Si", "Ge", "Si", "Ge", "Si", "Ge", "Si", "Si", "Sn", "Si", "Si", "Si", "Ge", "Si", "Ge", "Si", "Si", "Si", "Ge", "Si", "Si", "Si", "Si", "Si", "Si", "Si", "Si", "Sn", "Ge", "Si", "Si", "Si", "Si", "Si", "Si", "Si", "Si", "Ge", "Si", "Si", "Sn", "Si", "Ge", "Si", "Si", "Si", "Si", "Si", "Si", "Si", "Si", "Si", "Si"], "positions_A": [[0.033, 0.007, 0.651], [1.964, 0.021, 2.031], [1.988, 1.923, 3.423], [0.03, 1.929, 4.795], [0.003, 7.815, 6.184], [1.959, 7.829, 7.522], [1.938, 1.952, 8.858], [0.001, 1.934, 10.214], [7.818, 3.911, 0.653], [1.959, 3.897, 2.081], [1.96, 5.916, 3.453], [0.0, 5.906, 4.822], [0.011, 3.941, 6.186], [1.983, 3.925, 7.554], [1.965, 5.885, 8.886], [0.028, 5.902, 10.242], [3.886, 7.816, 0.668], [5.874, 7.827, 2.001], [5.847, 1.973, 3.422], [3.889, 1.954, 4.816], [3.914, 0.006, 6.169], [5.877, 0.021, 7.495], [5.898, 1.944, 8.857], [3.918, 1.929, 10.219], [3.936, 3.941, 0.669], [5.877, 3.926, 2.052], [5.877, 5.863, 3.452], [3.918, 5.881, 4.844], [3.906, 3.911, 6.171], [5.853, 3.897, 7.527], [5.87, 5.893, 8.885], [3.889, 5.907, 10.247], [0.033, 0.007, 11.592], [1.964, 0.021, 12.971], [1.988, 1.923, 14.364], [0.03, 1.929, 15.735], [7.818, 3.911, 11.593], [1.959, 3.897, 13.021], [1.96, 5.916, 14.393], [0.0, 5.906, 15.763], [3.886, 7.816, 11.608], [5.874, 7.827, 12.941], [5.847, 1.973, 14.362], [3.889, 1.954, 15.757], [3.936, 3.941, 11.609], [5.877, 3.926, 12.993], [5.877, 5.863, 14.392], [3.918, 5.881, 15.784], [0.014, 7.792, 17.156], [2.005, 7.795, 18.511], [2.075, 1.94, 19.792], [7.824, 1.95, 21.241], [0.017, 7.697, 22.691], [1.978, 7.807, 24.023], [1.965, 1.937, 25.366], [0.103, 1.979, 26.835], [7.831, 3.961, 17.126], [1.979, 3.966, 18.49], [1.965, 5.901, 19.896], [0.014, 5.887, 21.216], [7.832, 4.056, 22.66], [1.983, 3.944, 24.015], [1.979, 5.896, 25.422], [7.831, 5.86, 26.74], [3.906, 7.77, 17.126], [5.833, 7.811, 18.484], [5.758, 1.961, 19.759], [3.926, 1.956, 21.235], [3.905, 7.81, 22.59], [5.858, 7.691, 23.92], [5.875, 1.961, 25.319], [3.818, 1.948, 26.856], [3.924, 3.976, 17.099], [5.857, 3.945, 18.461], [5.87, 5.879, 19.87], [3.904, 5.882, 21.217], [3.923, 3.945, 22.561], [5.854, 4.066, 23.91], [5.852, 5.877, 25.392], [3.92, 5.88, 26.756], [0.014, 7.792, 28.192], [2.005, 7.795, 29.547], [2.075, 1.94, 30.829], [7.824, 1.95, 32.278], [7.831, 3.961, 28.163], [1.979, 3.966, 29.527], [1.965, 5.901, 30.933], [0.014, 5.887, 32.253], [3.906, 7.77, 28.162], [5.833, 7.811, 29.521], [5.758, 1.961, 30.796], [3.926, 1.956, 32.272], [3.924, 3.976, 28.136], [5.857, 3.945, 29.498], [5.87, 5.879, 30.907], [3.904, 5.882, 32.254]]}, "superlattice_after_relaxing": {"cell_A": [[7.836, 0.0, 0.0], [0.0, 7.836, 0.0], [0.0, 0.0, 32.966]], "symbols": ["Si", "Si", "Si", "Ge", "Si", "Si", "Si", "Si", "Ge", "Ge", "Ge", "Si", "Ge", "Si", "Si", "Si", "Si", "Ge", "Ge", "Si", "Si", "Si", "Si", "Ge", "Ge", "Si", "Ge", "Si", "Si", "Si", "Ge", "Si", "Si", "Si", "Si", "Ge", "Ge", "Ge", "Ge", "Si", "Si", "Ge", "Ge", "Si", "Ge", "Si", "Ge", "Si", "Ge", "Si", "Si", "Sn", "Si", "Si", "Si", "Ge", "Si", "Ge", "Si", "Si", "Si", "Ge", "Si", "Si", "Si", "Si", "Si", "Si", "Si", "Si", "Sn", "Ge", "Si", "Si", "Si", "Si", "Si", "Si", "Si", "Si", "Ge", "Si", "Si", "Sn", "Si", "Ge", "Si", "Si", "Si", "Si", "Si", "Si", "Si", "Si", "Si", "Si"], "positions_A": [[0.022, -0.104, 0.756], [1.998, -0.002, 2.04], [1.993, 1.921, 3.417], [0.035, 1.928, 4.799], [0.005, 7.813, 6.189], [1.953, 7.833, 7.538], [1.934, 1.95, 8.874], [0.002, 1.933, 10.226], [7.808, 4.025, 0.745], [1.989, 3.917, 2.093], [2.0, 5.915, 3.49], [0.002, 5.905, 4.821], [0.014, 3.941, 6.194], [1.979, 3.921, 7.573], [1.964, 5.885, 8.897], [0.03, 5.901, 10.253], [3.902, 7.839, 0.618], [5.842, 7.815, 2.039], [5.844, 1.975, 3.438], [3.885, 1.954, 4.829], [3.913, 0.018, 6.201], [5.882, 0.025, 7.509], [5.903, 1.942, 8.873], [3.917, 1.924, 10.231], [3.947, 3.916, 0.63], [5.849, 3.94, 2.083], [5.836, 5.861, 3.498], [3.916, 5.88, 4.914], [3.904, 3.899, 6.205], [5.858, 3.893, 7.545], [5.871, 5.894, 8.897], [3.886, 5.911, 10.259], [0.036, 0.009, 11.597], [1.951, 0.024, 12.995], [1.984, 1.928, 14.393], [0.014, 1.975, 15.76], [7.819, 3.907, 11.6], [1.958, 3.89, 13.029], [1.942, 5.906, 14.401], [-0.005, 5.861, 15.8], [3.883, 7.815, 11.632], [5.886, 7.827, 12.949], [5.848, 1.974, 14.363], [3.903, 1.948, 15.768], [3.935, 3.942, 11.614], [5.878, 3.924, 12.992], [5.893, 5.859, 14.39], [3.921, 5.883, 15.745], [-0.007, 7.821, 17.179], [2.014, 7.824, 18.487], [2.081, 1.937, 19.803], [7.823, 1.949, 21.237], [0.02, 7.69, 22.673], [1.976, 7.805, 24.011], [1.964, 1.939, 25.351], [0.104, 1.981, 26.819], [7.815, 3.931, 17.146], [1.989, 3.93, 18.468], [1.973, 5.899, 19.848], [0.023, 5.887, 21.186], [7.836, 4.062, 22.641], [1.98, 3.946, 24.002], [1.978, 5.896, 25.405], [7.831, 5.859, 26.717], [3.923, 7.812, 17.098], [5.819, 7.819, 18.5], [5.748, 1.961, 19.773], [3.924, 1.956, 21.245], [3.901, 7.805, 22.582], [5.86, 7.687, 23.902], [5.876, 1.962, 25.3], [3.818, 1.951, 26.842], [3.937, 3.937, 17.068], [5.844, 3.937, 18.47], [5.861, 5.878, 19.866], [3.894, 5.881, 21.202], [3.919, 3.949, 22.553], [5.856, 4.07, 23.891], [5.854, 5.877, 25.374], [3.921, 5.88, 26.732], [0.018, 7.786, 28.168], [2.005, 7.784, 29.528], [2.076, 1.943, 30.778], [7.83, 1.932, 32.221], [7.832, 3.968, 28.142], [1.977, 3.983, 29.51], [1.962, 5.905, 30.948], [-0.009, 5.91, 32.264], [3.903, 7.764, 28.139], [5.835, 7.809, 29.485], [5.761, 1.957, 30.751], [3.925, 1.939, 32.205], [3.924, 3.985, 28.119], [5.86, 3.953, 29.476], [5.875, 5.89, 30.883], [3.929, 5.9, 32.243]]}, "run_times": ["r²SCAN+rVV10 relaxation of a strained layer in VASP, 2 runs (32 atoms): 811 to 1,193 s each on 16 vCPUs (AMD EPYC, Intel Xeon).", "r²SCAN and HSE06 levels of a strained layer in VASP, 2 runs (32 atoms): 863 to 942 s each on 16 vCPUs (AMD EPYC, Intel Xeon).", "r²SCAN levels of a strained layer, without and with spin–orbit coupling, in VASP, 2 runs (32 atoms): 374 to 586 s each on 16 vCPUs (AMD EPYC).", "r²SCAN relaxation of the superlattice in VASP (96 atoms): 897 s on 60 vCPUs (AMD EPYC)."]}